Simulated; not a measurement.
{"formula": "AsSe6IF6", "space_group": "P2/c", "property": "orbital make-up of the electronic states", "method": {"name": "r²SCAN+rVV10, with Löwdin's projections of the states", "program": "our DFT code", "known_error": "In our tests on 61 crystals, our DFT code and VASP agreed within 0.05 eV on a centre and 1 point on a share nine times in ten, but another choice of orbitals often changes a share by 10 to 60% of itself, and typically moves a centre by 0.1 eV, or by 0.3 for an early metal's d and 0.7 for a metal's p."}, "notes": ["Our DFT code projects the states on free atoms' orbitals, made orthogonal by Löwdin's method, and our own script averages over energy, so counts and shares are approximate.", "A shell's centre is the mean energy of the middle 80% of its filled states, over all its element's atoms, and its marks are the means around their 10% and 90% points. Its count includes its share of the bonds, so a formally empty shell has one too.", "What a shell has below the lowest energy that is counted, as in the 2s bands of N, O and F, is left out, so its count can be short.", "Energies are from the valence-band top, and states are counted down to −12 eV, or −17 for As 4s. A shell may have gaps between its marks, so its centre is a mean and needn't be a level. Weight in a distant band can pull a mark far out, and the centre too.", "The shares of the highest filled and the lowest empty state are means over any states that are degenerate with them. Those within 0.3 eV can differ, since a flatter band nearby can outweigh that state.", "The rest of the states lies in shells that aren't named, such as most elements' outer s, or in no orbital, as between the atoms.", "These states are calculated without spin–orbit coupling, which would split I 5p and Se 4p.", "The remaining notes are on the crystal's structure and ground state.", "The gap of a halide in r²SCAN+rVV10 is typically 25 to 35% too narrow, by our tests."], "structure": {"cell": {"a": 8.993, "b": 6.889, "c": 11.543, "beta": 120.6}, "sites": [["As", "2a", 0, 0, 0], ["Se", "4g", 0.2277, 0.4255, 0.3794], ["Se", "4g", 0.3247, 0.2491, 0.8862], ["Se", "4g", 0.442, 0.236, 0.3843], ["I", "2f", 0.5, 0.7304, 0.25], ["F", "4g", 0.0597, 0.2185, 0.5884], ["F", "4g", 0.0641, 0.0869, 0.3909], ["F", "4g", 0.2068, 0.094, 0.1049]], "relaxed_in": "r²SCAN+rVV10", "starting_structure": "a measured one from the Crystallography Open Database"}, "values": {"filled_shells": {"As 4s": {"electrons_per_atom": 0.6, "centre_eV": -11.07, "lower_mark_eV": -11.1, "upper_mark_eV": -11.0}, "As 4p": {"electrons_per_atom": 0.9, "centre_eV": -7.31, "lower_mark_eV": -7.4, "upper_mark_eV": -6.5}, "Se 4p": {"electrons_per_atom": 3.8, "centre_eV": -2.69, "lower_mark_eV": -5.5, "upper_mark_eV": -0.3}, "I 5p": {"electrons_per_atom": 4.8, "centre_eV": -1.61, "lower_mark_eV": -4.7, "upper_mark_eV": -0.5}, "F 2p": {"electrons_per_atom": 5.6, "centre_eV": -4.49, "lower_mark_eV": -7.4, "upper_mark_eV": -3.0}}, "shares_within_0.3_eV_of_the_valence_band_top_percent": {"Se 4p": 87, "I 5p": 8, "F 2p": 1, "the rest": 4}, "shares_within_0.3_eV_of_the_conduction_band_bottom_percent": {"Se 4p": 54, "I 5p": 35, "F 2p": 1, "the rest": 10}, "shares_of_the_highest_filled_state_percent": {"Se 4p": 90, "I 5p": 5, "F 2p": 1, "the rest": 5}, "shares_of_the_lowest_empty_state_percent": {"Se 4p": 53, "I 5p": 35, "F 2p": 1, "the rest": 10}}, "ground_state": {"method": "r²SCAN+rVV10", "program": "our DFT code", "energy_above_hull_meV_per_atom": 0, "magnetic_order": "none"}, "run_times": {"this_property": ["Our DFT code, r²SCAN+rVV10 single point with density of states (28 atoms, 36 k-points, 336-point k-mesh for the density of states): 1.9 min on 16 vCPUs (AMD EPYC)."]}}